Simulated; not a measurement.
{"formula": "FeNi8Ge2", "space_group": "Immm", "property": "altermagnetism and spin splitting", "method": {"name": "r²SCAN", "program": "dft", "known_error": "Its classing of a given order agreed with a second analysis for all 137 antiferromagnets in our tests, so it is as sure as the calculated order and structure."}, "notes": ["The remaining notes are on the crystal's structure and ground state.", "r²SCAN puts the magnetic metals Cr, Fe and Co too low in energy beside many of their compounds, so one that has been made can seem unstable, most of all where that element is among its competing phases.", "r²SCAN can give a metal moments that are too large, or that the real one lacks, and can choose the wrong order."], "values": {"is_altermagnet": false, "largest_spin_moment_within_a_sphere_μB": 3.19}, "structure": {"cell": {"a": 3.655, "b": 6.457, "c": 10.72}, "sites": [["Fe", "2a", 0, 0, 0], ["Ni", "4h", 0, 0.214, 0.5], ["Ni", "4j", 0.5, 0, 0.1503], ["Ni", "8l", 0, 0.2692, 0.161], ["Ge", "4i", 0, 0, 0.3172]], "relaxed_in": "r²SCAN", "starting_structure": "a calculated one from the Alexandria database"}, "ground_state": {"method": "r²SCAN", "program": "dft", "energy_above_hull_meV_per_atom": 72, "magnetic_order": "antiferromagnetic"}, "notes_on_the_results": {"notes": ["In the calculated order, spins are parallel out to 3.65 Å, and opposed in all of the Ni2–Ni2 pairs at 4.28 Å and in none at 4.87 Å. That leaves out the Ni atoms with smaller moments. An element's sites are numbered as they come in the structure. The real crystal's pattern can be another.", "It isn't an altermagnet, since a translation takes one spin's atoms to the other's, which makes the two spins' bands the same at every k-point. None of the orders that were searched is one."]}}